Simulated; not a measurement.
{"formula": "RbSiH3", "space_group": "P2_1/m", "property": "lattice thermal conductivity", "of": {"temperature_K": 600}, "method": {"name": "the phonons' Boltzmann equation with three-phonon, four-phonon and isotope scattering, and wave-like tunnelling between branches, on forces from r²SCAN", "program": "The DFT code, phono3py 4.13 and FourPhonon 1.3, with our own scripts for the force constants", "known_error": "In our tests near 300 K, some in PBEsol, crystals that were too anharmonic for this method or had imaginary modes came out at 0.3 to 4 times the measured value."}, "notes": ["The crystal is taken as perfectly ordered, and any mixing of its elements on one kind of site, as in a solid solution, would usually lower the conductivity, and greatly if their masses differ widely.", "Wavevectors q are in the reciprocal axes of the conventional cell.", "The remaining notes are on the crystal's structure and ground state.", "The gap in r²SCAN is typically 20 to 30% too narrow, by our tests."], "caution": "Some of these results are doubtful; see the notes after them.", "values": {"conductivity_W_per_m_K": null}, "structure": {"cell": {"a": 4.946, "b": 5.512, "c": 7.106, "beta": 109.05}, "sites": [["Rb", "2e", 0.1119, 0.25, 0.2481], ["Si", "2e", 0.4293, 0.25, 0.8165], ["H", "2e", 0.131, 0.25, 0.838], ["H", "4f", 0.3535, 0.0463, 0.6589]], "relaxed_in": "r²SCAN", "starting_structure": "a calculated one from the Open Quantum Materials Database"}, "ground_state": {"method": "r²SCAN", "program": "dft", "energy_above_hull_meV_per_atom": 42, "magnetic_order": "none"}, "notes_on_the_results": {"notes": ["The conductivity isn't settled, since in displacements as large as thermal motion's at 600 K the cubic forces are 31.7% of the harmonic ones, and we trust force constants of the lattice at rest only up to 30%. The fitted force constants give no imaginary phonon.", "The calculation gives its phonons a mean width of 39.9% of their frequencies, counting none as over 100%, which is too wide for the method, whose limit is 8%. That width may be the method's error, since the crystal has stiff bonds, with phonons up to 1984 cm⁻¹, and where such bonds swing, as in a molecular ion, this method can overstate four-phonon scattering. Without four-phonon scattering, whose calculated rates are unsure once they are so high, the mean width would be 6.2%. The solution itself came to 1.37 W/(m K), as a mean over directions. That and the figures below may be far off, and count as no values. In our tests, crystals that were too anharmonic mostly came out at 0.4 to 0.9 times their measured conductivities, but CuI at 4 times. The force constants were fitted to the forces in 142 randomly displaced supercells, with Born charges found by perturbation theory with r²SCAN.", "By direction, the solution came to 1.48 W/(m K) along a, 1.42 along b and 1.35 along c, and its principal values are 1.10, 1.42 and 1.58. The lowest lies 27° from the normal to a and b.", "The heat capacity is 1.72 MJ/(m³ K). In displacements as large as classical thermal motion's, the cubic forces are 32% of the harmonic ones. The strongest bonds set that figure, which says little of a loosely held atom. Over all the modes, most of which carry little heat, the phonons' widths are on average 39.9% of their frequencies, and would be 6.2% without four-phonon scattering. Four-phonon collisions make 38% of the scattering of those that carry the heat.", "Half of the heat is carried by phonons below 31 cm⁻¹, and nine tenths below 61, in a spectrum that reaches 1984 and whose widest gap runs from 998 to 1876. Half is carried by free paths of over 7.0 nm, in modes that hold 0.94% of the heat capacity. Half is carried by phonons that are faster than 1.6 km/s, and half by those that live longer than 3.3 ps. These medians follow whichever modes still carry the heat, so more scattering can raise them.", "By frequency, in steps of 10 cm⁻¹ from zero, the shares of the heat are 4, 20, 22, 20, 16, 7, 4 and 3%, with 3% above 80. By branch, counted from the lowest at each wavevector, the first 6 carry 42, 26, 21, 2, 4 and 3%, and the other 24 together 3%.", "These are the 8 modes with the largest shares of the heat on this mesh of 847 wavevectors, each with its number of equivalent wavevectors, its frequency, speed and lifetime, and their joint share: branch 1 at q = (0, 0, 1/7), ×2, 11 cm⁻¹, 1.5 km/s, 82 ps, 4.9%; branch 1 at q = (0, 1/11, 0), ×2, 9 cm⁻¹, 1.6 km/s, 79 ps, 4.0%; branch 2 at q = (0, 0, 1/7), ×2, 11 cm⁻¹, 1.6 km/s, 40 ps, 2.7%; branch 3 at q = (1/11, 0, 0), ×2, 21 cm⁻¹, 3.2 km/s, 11 ps, 2.7%; branch 1 at q = (1/11, 1/11, 0), ×4, 13 cm⁻¹, 1.6 km/s, 26 ps, 2.5%; branch 3 at q = (0, 1/11, 1/7), ×4, 28 cm⁻¹, 3.2 km/s, 4.5 ps, 1.9%; branch 2 at q = (1/11, 1/11, 0), ×4, 16 cm⁻¹, 2.2 km/s, 7.5 ps, 1.4%; branch 3 at q = (1/11, 1/11, 0), ×4, 30 cm⁻¹, 3.4 km/s, 2.7 ps, 1.2%. The modes nearest Γ also stand for the longer waves that the mesh misses, so their shares, and those of the lowest frequencies, depend on the mesh. The four-phonon rates are sampled at random, so the lifetime and share of a mode that is scattered mostly that way can be far off.", "It would be 26% higher without four-phonon scattering, the same with one isotope of each element, and the same by relaxation times, which treat every collision as resisting the flow. Tunnelling between modes gives 70% of it, or 0.96 W/(m K), which is left out of the shares of the heat above. Our own correction for the longest sound waves, which phono3py's mesh samples poorly, gives 4% of the conductivity. In grains of 100 nm, whose walls scatter every phonon, it is 1.31 W/(m K), or 96% as much. That includes 0.96 W/(m K) of tunnelling, which was calculated again with the walls' scattering added to the modes' widths. Of the heat in those grains, tunnelling aside, half is carried below 35 cm⁻¹ and nine tenths below 65, and the lowest three branches carry 86%. With tunnelling, the conductivity within such a grain is 1.44 W/(m K) along a, 1.37 along b and 1.27 along c. Tunnelling isn't calculated again for the mean values without four-phonon scattering and with one isotope of each element, but is held at 0.96 W/(m K).", "By the fitted force constants, the lowest optical mode at Γ is 53 cm⁻¹, moving the atoms mostly along b, with 85% of its kinetic energy on Rb and 13% on Si; and the lowest mode of the waves that double the cell, at q = (0, 0, 1/2), is 31 cm⁻¹, moving the atoms mostly along b, with 72% of its kinetic energy on Rb and 26% on Si. Under 40 cm⁻¹ the fit can be off by tens of cm⁻¹, and can hide a weak instability. A mode can be low because its atoms are heavy, so these shares needn't show which atom is held most loosely.", "At 600 K its phonons are strongly damped. Heat then also shifts their frequencies, which is left out, and can change the value by a third or more. The widths and the four-phonon share may be too high, and the conductivity too low, since the crystal has stiff bonds, with phonons up to 1984 cm⁻¹, and where such bonds swing, as in a molecular ion, this method can overstate four-phonon scattering. Hydrogen's zero-point motion is large, and its effect on the force constants is left out. In our test, r²SCAN gave LiH 1.5 times its measured conductivity, and NaH 3 times a pressed pellet's.", "A separate calculation of its harmonic spectrum, by frozen waves, found no imaginary mode at its own wavevectors."]}, "run_times": {"this_property": ["Drawing of randomly displaced supercells: 2 s on 4 vCPUs (AMD EPYC).", "r²SCAN single point, 104 runs: from 6 s (50 atoms, 2×2×2 k-mesh) to 10 s (50 atoms, 18 k-points) on 16 vCPUs (AMD EPYC), summing to 13 min.", "r²SCAN single point, 42 runs: from 10 s (30 atoms, 12 k-points) to 16 s (30 atoms, 16 k-points) on 4 vCPUs (AMD EPYC), summing to 8.6 min.", "r²SCAN DFPT permittivity and Born charges with their ground state (10 atoms, 80 k-points, further k-points of its own for the field's response): 10 s on 16 vCPUs (AMD EPYC).", "phono3py and FourPhonon, phonon Boltzmann transport with three-phonon scattering and randomly sampled four-phonon processes, after a fit of force constants to given forces (10 atoms, 847 three-phonon q-points): 3.7 min on 16 vCPUs (AMD EPYC).", "Together these used 5.0 vCPU-hours."]}}